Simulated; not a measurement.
{"formula": "NbFeAl2", "space_group": "P4/mmm", "property": "orbital make-up of the electronic states", "method": {"name": "r²SCAN, with Löwdin's projections of the states", "program": "our DFT code", "known_error": "In our tests on 61 crystals, our DFT code and VASP agreed within 0.05 eV on a centre and 1 point on a share nine times in ten, but another choice of orbitals often changes a share by 10 to 60% of itself, and typically moves a centre by 0.1 eV, or by 0.3 for an early metal's d and 0.7 for a metal's p."}, "notes": ["Our DFT code projects the states on free atoms' orbitals, made orthogonal by Löwdin's method, and our own script averages over energy, so counts and shares are approximate.", "A shell's centre is the mean energy of the middle 80% of its filled states, over all its element's atoms, and its marks are the means around their 10% and 90% points. Its count includes its share of the bonds, so a formally empty shell has one too.", "Energies are from the Fermi level, and states are counted down to −12 eV, or −17 for Nb 4d and Al 3p. A shell may have gaps between its marks, so its centre is a mean and needn't be a level. Weight in a distant band can pull a mark far out, and the centre too.", "Densities of states are of both spins, and are converged to about 5%, except beside narrow peaks and in dips. Those at the Fermi level are averaged over about 0.1 eV, so beside a steep edge they take in its tail.", "The rest of the states lies in shells that aren't named, such as most elements' outer s, or in no orbital, as between the atoms. Most metals' empty p shells aren't projected on, so their neighbours' counts and shares take in part of that weight.", "The remaining notes are on the crystal's structure and ground state.", "r²SCAN puts the magnetic metals Cr, Fe and Co too low in energy beside many of their compounds, so one that has been made can seem unstable, most of all where that element is among its competing phases.", "r²SCAN can give a metal moments that are too large, or that the real one lacks, and can choose the wrong order."], "values": {"filled_shells": {"Nb 4d": {"electrons_per_atom": 4.4, "centre_eV": -2.07, "lower_mark_eV": -4.8, "upper_mark_eV": -0.4}, "Fe 3d": {"electrons_per_atom": 7.1, "centre_eV": -1.42, "lower_mark_eV": -3.6, "upper_mark_eV": -0.3}, "Al 3p": {"electrons_per_atom": 2.2, "centre_eV": -3.46, "lower_mark_eV": -7.1, "upper_mark_eV": -1.0}}, "states_at_the_fermi_level_per_eV_per_atom": 0.48, "mean_states_per_eV_per_atom_in_ranges_from_the_fermi_level": {"−1.5 to 0 eV": 1.14, "−0.3 to 0 eV": 1.06, "0 to 0.3 eV": 0.31, "0 to 1.5 eV": 0.37}, "shares_at_the_fermi_level_percent": {"Fe 3d": 51, "Nb 4d": 32, "Al 3p": 11, "the rest": 6}, "states_at_the_fermi_level_per_eV_per_atom_of_its_element": {"Nb 4d": 0.62, "Fe 3d": 0.98, "Al 3p": 0.1}}, "structure": {"cell": {"a": 2.89, "c": 6.821}, "sites": [["Nb", "1a", 0, 0, 0], ["Fe", "1b", 0, 0, 0.5], ["Al", "2h", 0.5, 0.5, 0.2995]], "relaxed_in": "r²SCAN", "starting_structure": "a calculated one from the Alexandria database"}, "ground_state": {"method": "r²SCAN", "program": "our DFT code", "energy_above_hull_meV_per_atom": 103, "magnetic_order": "antiferromagnetic"}, "notes_on_the_results": {"notes": ["Within 1.5 eV of the Fermi level the density of states, per eV and atom and averaged over about 0.1 eV, is highest (1.81) at −0.35 eV. It stays above half of that from −0.58 to −0.12 eV. Within 1.5 eV of the Fermi level it is lowest (0.26) at +0.25 eV."]}, "run_times": {"this_property": ["Our DFT code, r²SCAN single point with density of states (8 atoms, 405 k-points, 2,560-point k-mesh for the density of states, spin-polarised): 15 s on 16 vCPUs (AMD EPYC)."]}}